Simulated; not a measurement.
{"formula": "La3YTe6", "space_group": "Pnnm", "property": "refractive index and optical absorption", "method": {"name": "r²SCAN+rVV10 by independent particles, moved to HSE06's gap, without excitons, local fields, phonons or spin–orbit coupling", "program": "dft", "known_error": "In our test on PbTe, whose gap spin–orbit coupling nearly closes, this method falsely made it a solar cell of 28% efficiency."}, "notes": ["If p, d or f levels of Te form a band edge, spin–orbit coupling mixes them, which can brighten a weak or forbidden transition, though not one that parity forbids, and can shrink the spread between polarisations. r²SCAN+rVV10 misplaces the f levels of La, so the transitions from or to them are unreliable.", "The remaining notes are on the crystal's structure and ground state.", "The ground state's band edges weren't searched for again with spin–orbit coupling, so its gap with that may be too wide. The ground state's two gaps alone don't show whether spin–orbit coupling has inverted the bands.", "With spin–orbit coupling a gap in r²SCAN+rVV10 is usually too narrow, unless the bands are inverted, so it needn't be nearer the real one than the gap without."], "caution": "Some of these results are doubtful; see the notes after them.", "structure": {"cell": {"a": 15.744, "b": 19.221, "c": 4.44}, "sites": [["La", "4g", 0.2499, 0.1, 0], ["La", "4g", 0.3212, 0.8493, 0], ["La", "4g", 0.4499, 0.2803, 0], ["Y", "2a", 0, 0, 0], ["Y", "2c", 0, 0.5, 0], ["Te", "4g", 0.1044, 0.2445, 0], ["Te", "4g", 0.1262, 0.8878, 0], ["Te", "4g", 0.1885, 0.7112, 0], ["Te", "4g", 0.1909, 0.4765, 0], ["Te", "4g", 0.4072, 0.581, 0], ["Te", "4g", 0.4745, 0.1075, 0]], "relaxed_in": "r²SCAN+rVV10", "starting_structure": "a guess, made by putting other elements into another crystal's structure, and relaxing or resizing it with learned potentials"}, "values": {"refractive_index_at_long_wavelengths": 3.13, "electronic_permittivity": 9.78, "refractive_index_at_589_nm": 3.73, "refractive_index_at_589_nm_by_polarisation": {"along a": 3.61, "along b": 3.73, "along c": 3.85}, "birefringence_at_long_wavelengths": 0.109, "birefringence_at_589_nm": 0.246, "abbe_number": null, "onset_of_direct_absorption_at_1_per_μm_eV": 1.09, "onset_above_band_gap_eV": 0.59, "onset_of_direct_absorption_at_10_per_μm_eV": 2.19, "direct_absorption_at_589_nm_per_μm": 7.6, "efficiency_of_an_ideal_solar_cell_0.5_μm_thick_by_direct_absorption_percent": 9.5}, "ground_state": {"method": "r²SCAN+rVV10", "program": "dft", "energy_above_hull_meV_per_atom": 0, "magnetic_order": "none"}, "notes_on_the_results": {"notes": ["Spin–orbit coupling takes much of HSE06's gap, so this spectrum, which lacks it, may be far from the real one.", "Every transition is moved up by 0.22 eV, which makes the least direct gap 0.49 eV, as in HSE06. That is also its band gap.", "The transition across r²SCAN+rVV10's least direct gap, at Γ, is weak: its Kane energy 2|p|²/m is 0.01 eV, as a mean over polarisations (0.04 along a, 0.00 along b and 0.00 along c). The first transition at that point whose mean Kane energy is 1 eV or more lies 1.54 eV higher.", "Direct absorption that is under 1 per μm, but can still matter in a thick piece, begins at the least direct gap of 0.49 eV.", "Some polarisation reaches 1 per μm at 0.94 eV, and at 1.50 eV all of them do, a spread of 0.56 eV. By axis, it is first reached at 1.10 eV along a, 0.94 eV along b and 1.50 eV along c.", "Up to 7 eV, the mean ε₂, smoothed by 0.1 eV, has a peak of 12 at 4.8 eV.", "Light of 589 nm lies above the direct gap, so the index there is the real part of a complex one, which we haven't tested and which can change fast with the wavelength. The mean index rises by 0.4665 from 656 to 486 nm, for an Abbe number of 5.9, which doesn't count, since the crystal absorbs at or near those wavelengths.", "Sunlight (AM1.5G) offers 66.8 mA/cm² above the band gap of 0.49 eV, of which a film 500 nm thick on a mirror, with no reflection at its front, absorbs 45.6. With only the radiative loss of a perfect absorber with that gap, a film's efficiency would be 9.5%.", "Spin–orbit coupling, which is left out, narrows the least direct gap by 0.20 eV, and may move the onsets by as much. The absorption at 589 nm could then be much stronger. A solar cell's efficiency could be far from this one.", "Spin–orbit coupling may invert these bands, which would make this spectrum's edge false.", "The onsets share the error of HSE06's gap. In our tests on 27 semiconductors to which it gave under 1 eV, HSE06 missed the measured gap by 0.2 eV on average.", "The remaining notes are on the crystal's structure and ground state.", "In r²SCAN+rVV10, a gap as narrow as this crystal's is often half the real one, or less."]}, "run_times": {"this_property": ["HSE06 single point with band energies, 2 runs (40 atoms, 4 k-points): 57 s (bands at 3 k-points) and 93 s (bands at 5 k-points) on 32 vCPUs (Intel Xeon).", "r²SCAN+rVV10 single point with independent-particle optics (40 atoms, 28 k-points, 14-point k-mesh for the optics, 673 bands, k·p interpolation between the k-points): 5.6 min on 16 vCPUs (Intel Xeon).", "r²SCAN+rVV10 single point with independent-particle optics (40 atoms, 28 k-points, 1 k-point for the optics, 217 empty bands): 1.9 min on 16 vCPUs (Intel Xeon).", "Together these used 3.3 vCPU-hours."]}}